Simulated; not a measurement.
{"formula": "Cu2CdGeTeSe3", "space_group": "Cm", "property": "point defect", "of": {"defect": "Cd vacancy"}, "method": {"name": "r²SCAN+rVV10 supercell at one k-point, searched from several starting structures in PBEsol, corrected for its size, and set against HSE06's band edges", "program": "VASP 6.6.1, with our DFT code for the band edges and the permittivity, and pydefect 0.10.1 for the correction"}, "notes": ["At a charge of 0 or above, the vacancy's holes can bond the anions around it in many ways. So further starting structures brought those anions together, or moved one towards the empty site. The most promising new structures, if any, were also relaxed in r²SCAN+rVV10, and count where it finds them clearly lower. A still lower one isn't ruled out.", "The remaining notes are on the crystal's structure and ground state.", "The ground state's two gaps alone don't show whether spin–orbit coupling has inverted the bands.", "r²SCAN+rVV10 puts Cu's and Ag's filled d levels too high, so such a compound's gap is typically 0.6 to 1.1 eV too narrow, and can close."], "caution": "Some of these results are doubtful; see the notes after them.", "structure": {"cell": {"a": 8.29, "b": 8.259, "c": 6.937, "beta": 125.91}, "sites": [["Cu", "4b", 0, 0.2365, 0], ["Cd", "2a", 0.4921, 0, 0.4749], ["Ge", "2a", 0.978, 0, 0.4824], ["Te", "2a", 0.3632, 0, 0.7678], ["Se", "2a", 0.8868, 0, 0.7536], ["Se", "4b", 0.3545, 0.2704, 0.2157]], "relaxed_in": "r²SCAN+rVV10", "starting_structure": "a calculated one from the Open Quantum Materials Database"}, "values": {"host_band_gap_eV": 0.8, "stable_charges": [0, -1, -2], "transition_levels": [{"charges": "0/-1", "above_valence_band_eV": 0.04, "below_conduction_band_eV": 0.76, "kind": "shallow acceptor"}, {"charges": "-1/-2", "above_valence_band_eV": 0.16, "below_conduction_band_eV": 0.64, "kind": "shallow acceptor"}], "formation_energy_with_fermi_level_at_valence_band_top_eV": {"0": 1.48, "-1": 1.52, "-2": 1.68}, "formation_energy_with_fermi_level_in_mid_gap_eV": 0.88, "growth_for_these_energies": {"favours_the_defect": "most", "chemical_potentials_from_elements_at_0_K_eV": {"Cd": -1.0}, "in_equilibrium_with": ["the phases into which the crystal would decompose, in its place", "solid CdSe from the Materials Project", "solid GeTe from Alexandria", "solid Cu₅Ge₂Se₇ (structure by analogy)", "solid Cu₃GeTe₄ (structure by analogy)", "solid Cd₂GeSe₄ (structure by analogy)"]}, "opposite_growth": {"chemical_potentials_from_elements_at_0_K_eV": {"Cd": -0.95}, "in_equilibrium_with": ["the phases into which the crystal would decompose, in its place", "elemental Ge", "solid CdSe from the Materials Project", "solid GeTe from Alexandria", "solid Cu₅Ge₂Se₇ (structure by analogy)", "solid Cu₃GeTe₄ (structure by analogy)"], "adds_to_formation_energy_eV": 0.06}}, "ground_state": {"method": "r²SCAN+rVV10", "program": "our DFT code", "energy_above_hull_meV_per_atom": 17, "magnetic_order": "none"}, "notes_on_the_results": {"notes": ["Charges from +2 to −2 were calculated, in a supercell of 48 atoms whose images lie 10.8 Å apart. There, at one mean-value k-point, away from Γ, VASP relaxed 15 defect structures with PBEsol, and then, with r²SCAN+rVV10, the best at each charge that the defect held. A relaxation stops, often at its first step in the second functional, once it is predicted to gain under 4 meV more in the first or 8 meV in the second, and that gain is counted. One that runs out of steps may have up to 50 meV left. The size correction (after Kumagai and Oba) uses a static permittivity of 12.7 to 13.5 by axis, from our DFT code's perturbation theory with r²SCAN. That functional gives this crystal a direct gap of only 0.16 eV, so the permittivity is a rough one, from a coarse k-mesh that avoids the points of high symmetry.", "Aligned by the mean electrostatic potential, HSE06's valence-band top lies 0.48 eV below r²SCAN+rVV10's, and its conduction-band bottom 0.17 eV above r²SCAN+rVV10's, whose gap is 0.15 eV with the supercell's settings. These values leave out spin–orbit coupling, which narrows the ground state's gap by 0.07 eV. Unless it is said below, a deep level stays put while those edges move, so its depth changes by that edge's shift.", "The level (0/−1) is shallow: no deeper state of its hole was found by a search that began in PBEsol, and a hydrogen-like model with a calculated band mass of 0.51 free-electron masses binds it by roughly 0.041 eV. The level (−1/−2) is shallow: no deeper state of its hole was found by a search that began in PBEsol, and a hydrogen-like model with a calculated band mass of 0.51 free-electron masses binds it by roughly 0.16 eV.", "At a charge of −2, its 3 nearest Se (at first 2.66 Å away) move about 0.2 Å inwards, and its nearest Te (at first 2.80 Å away) moves about 0.4 Å inwards.", "These energies put the crystal 17 meV per atom above its competing phases of other formulas, which is within the functional's error, so it is taken as level with them, which narrows the chemical potentials' range or fixes them."], "on_the_method": {"known_error": "This sort of defect wasn't checked systematically, but donors' levels deeper than 0.1 eV were 0.4 eV from measured ones on average, and anion vacancies' 0.6 eV; formation energies were 0.5 eV off for Schottky and Frenkel pairs, nearly all in halides, and a like calculation of neutral oxygen vacancies was 0.8 eV off."}}, "run_times": {"this_property": ["Our DFT code, r²SCAN single point, 2 runs (8 atoms): 12 s (60 k-points) and 26 s (200 k-points) on 4 vCPUs (AMD EPYC).", "Our DFT code, r²SCAN single point with band energies (8 atoms, 128 k-points, bands at 172 k-points): 19 s on 16 vCPUs (AMD EPYC).", "Our DFT code, r²SCAN single point with band energies (8 atoms, 128 k-points, bands at 15 k-points): 20 s on 4 vCPUs (AMD EPYC).", "Our DFT code, HSE06 single point with band energies, 2 runs (8 atoms, 75 k-points): 2.6 min (bands at 5 k-points) and 2.8 min (bands at 3 k-points) on 16 vCPUs (AMD EPYC).", "Our DFT code, HSE06 single point (8 atoms, 75 k-points): 73 s on 16 vCPUs (AMD EPYC).", "Our DFT code, r²SCAN single point with band energies (8 atoms, 100 k-points, bands at 4 k-points): 16 s on 4 vCPUs (AMD EPYC).", "Our DFT code, r²SCAN DFPT permittivity and Born charges with their ground state (8 atoms, 45 k-points): 3.2 min on 16 vCPUs (AMD EPYC).", "Our DFT code, r²SCAN DFPT Γ-point phonons with their ground state (8 atoms, 45 k-points): 16 min on 16 vCPUs (AMD EPYC).", "pydefect, finite-size charge corrections, 7 runs: 2 s each on 4 vCPUs (AMD EPYC), summing to 14 s.", "Its runs, timed or not, include those on the perfect crystal, and any on an element, but not those behind its hull of competing phases."]}}